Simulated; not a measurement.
{"formula": "La3AuTe2", "space_group": "C2/m", "property": "electric field gradients and quadrupole couplings", "method": {"name": "r²SCAN+rVV10", "program": "dft", "known_error": "These runs use's own PAW data, which differ from the ground state's."}, "notes": ["The gradients are for atoms at rest. Vzz is the tensor's principal value of largest size. A coupling is the size of eQVzz/h, for the isotope's tabulated quadrupole moment Q (Stone, IAEA, INDC(NDS)-0833, 2021). A site's number counts its element's sites in the structure's order.", "Spin–orbit coupling is left out, which can move the gradients at and beside Au and Te. In our tests it moved some heavy elements' by next to nothing, and Bi's in Bi₂Se₃ by over half."], "caution": "Some of these results are doubtful; see the notes after them.", "values": {"sites": {"La1": {"Vzz_1e21_V_per_m2": -2.42, "asymmetry": 0.94, "isotope": "139La", "quadrupole_coupling_size_MHz": 12.0, "highest_NQR_line_MHz": 2.34}, "La2": {"Vzz_1e21_V_per_m2": -2.43, "asymmetry": 0.69, "isotope": "139La", "quadrupole_coupling_size_MHz": 12.1, "highest_NQR_line_MHz": 2.46}, "Au": {"Vzz_1e21_V_per_m2": -6.29, "asymmetry": 0.29, "Vzz_axis": "at 58° to its shortest bond (to La)", "isotope": "197Au", "quadrupole_coupling_size_MHz": 83.2, "highest_NQR_line_MHz": 42.2}, "Te1": {"Vzz_1e21_V_per_m2": 2.09, "asymmetry": 0.27}, "Te2": {"Vzz_1e21_V_per_m2": -6.08, "asymmetry": 0.12}, "Te3": {"Vzz_1e21_V_per_m2": 3.49, "asymmetry": 0.07}}}, "structure": {"cell": {"a": 7.737, "b": 13.385, "c": 7.985, "beta": 108.92}, "sites": [["La", "4i", 0.2686, 0, 0.7672], ["La", "8j", 0.2467, 0.3274, 0.7619], ["Au", "4g", 0, 0.3312, 0], ["Te", "2a", 0, 0, 0], ["Te", "2d", 0, 0.5, 0.5], ["Te", "4h", 0, 0.1589, 0.5]], "relaxed_in": "r²SCAN+rVV10", "starting_structure": "a calculated one from the Alexandria database"}, "ground_state": {"method": "r²SCAN+rVV10", "program": "dft", "energy_above_hull_meV_per_atom": 43, "magnetic_order": "none"}, "notes_on_the_results": {"notes": ["By Löwdin's projections in the DFT code, Au's d orbitals hold 9.55 electrons, and dxy + dx²−y² − (dxz + dyz)/2 − dz² is 0.00, with z along the axis of Vzz. These counts move charge from anions to cations, so they compare only between sites with like neighbours, and to about 0.03 electron. A positive imbalance makes Vzz more positive, but uneven p orbitals, which aren't counted, often outweigh it.", "The gradient at Au is less sure than the known error says. Those of linear gold(I) were 11 to 38% too small, and those of square-planar gold(III) up to 1.9 mm/s off, most of all where the measured one is near zero.", "At La1, La2, Te1, Te2 and Te3, a coarser mesh of k-points may change the gradient by up to a quarter, or by 0.04 × 10²¹ V/m² where it is small.", "Where the asymmetry is near 1, Vzz's sign and axis say little."]}, "run_times": {"this_property": ["r²SCAN+rVV10 single point with electric field gradients (12 atoms, 567 k-points): 83 s on 16 vCPUs (Intel Xeon).", "r²SCAN+rVV10 single point with electric field gradients on a coarser k-mesh as a check (12 atoms, 240 k-points): 2.0 min on 4 vCPUs (Intel Xeon).", "r²SCAN+rVV10 single point (12 atoms, 240 k-points): 31 s on 16 vCPUs (AMD EPYC).", "Together these used 38 vCPU-minutes."]}}